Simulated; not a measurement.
{"formula": "GaGeV8S16", "space_group": "P-4m2", "property": "refractive index and optical absorption", "method": {"name": "r²SCAN by independent particles, moved to HSE06's gap, without excitons, local fields, phonons or spin–orbit coupling", "program": "dft", "known_error": "We have no test on magnets, and in our tests on 54 other crystals with direct gaps over 1.2 eV, it missed the refractive index measured below the gap by 3% on average."}, "notes": ["HSE06 can open a false gap in a magnetic chalcogenide, pnictide or intermetallic compound of V, Cr, Fe, Co or Ni that is really a metal, or make a real gap far too wide: in one of our tests three times the measured one.", "The onsets share the error of HSE06's gap. In our tests on 44 magnetic insulators of 3d metals, HSE06 missed the measured gap, mostly an edge of absorption, by 0.7 eV on average, and was usually too wide.", "The remaining notes are on the crystal's structure and ground state.", "r²SCAN can choose the wrong magnetic order, or give one to a crystal that really has none."], "caution": "Some of these results are doubtful; see the notes after them.", "values": {"refractive_index_at_long_wavelengths": 3.36, "electronic_permittivity": 11.3, "refractive_index_at_589_nm": 3.33, "refractive_index_at_589_nm_by_polarisation": {"across c": 3.48, "along c": 3.01}, "birefringence_at_long_wavelengths": 0.098, "birefringence_at_589_nm": 0.52, "abbe_number": null, "onset_of_direct_absorption_at_1_per_μm_eV": 1.25, "onset_above_band_gap_eV": 0.35, "onset_of_direct_absorption_at_10_per_μm_eV": 1.49, "direct_absorption_at_589_nm_per_μm": 22, "efficiency_of_an_ideal_solar_cell_0.5_μm_thick_by_direct_absorption_percent": 20.7}, "structure": {"cell": {"a": 6.9, "c": 9.719}, "sites": [["Ga", "1a", 0, 0, 0], ["Ge", "1c", 0.5, 0.5, 0.5], ["V", "4j", 0.2169, 0, 0.3924], ["V", "4k", 0.2901, 0.5, 0.8956], ["S", "4j", 0.2535, 0, 0.6262], ["S", "4j", 0.2745, 0, 0.1337], ["S", "4k", 0.2348, 0.5, 0.6357], ["S", "4k", 0.2434, 0.5, 0.1289]], "relaxed_in": "r²SCAN", "starting_structure": "a calculated one from the Materials Project"}, "ground_state": {"method": "r²SCAN", "program": "dft", "energy_above_hull_meV_per_atom": 2, "magnetic_order": "ferrimagnetic"}, "notes_on_the_results": {"notes": ["Every transition is moved up by 0.83 eV, which makes the least direct gap 1.24 eV, as in HSE06. The band gap in HSE06 is 0.89 eV, and without phonons nothing is absorbed between the two. The calculated cell is nearly 2 copies of a smaller one, whose bands it folds together, so the least direct gap here may be an indirect gap of that smaller cell.", "The transition across r²SCAN's least direct gap, at A in this cell's folded zone, is forbidden or nearly so: its Kane energy 2|p|²/m is under 0.01 eV. The first transition at that point whose mean Kane energy is 1 eV or more lies 2.12 eV higher.", "The polarisations' onsets lie close together: their spread, from where one reaches 1 per μm to where all do, is 0.04 eV.", "Up to 8 eV, the mean ε₂, smoothed by 0.1 eV, has 5 peaks, of which the lowest in energy and the most prominent are 7.7 at 1.6 eV, 6.3 at 2.1 eV, 9.7 at 2.7 eV and 11 at 5.1 eV.", "Light of 589 nm lies above the direct gap, so the index there is the real part of a complex one, which we haven't tested and which can change fast with the wavelength. The mean index rises by 0.1512 from 656 to 486 nm, for an Abbe number of 15.3, which doesn't count, since the crystal absorbs at or near those wavelengths.", "Sunlight (AM1.5G) offers 52.1 mA/cm² above the band gap of 0.89 eV, of which a film 500 nm thick on a mirror, with no reflection at its front, absorbs 37.7 by direct transitions. With only the radiative loss of a perfect absorber with that gap, a film's efficiency would be 20.7%. That is as uncertain as the absorption near the edge.", "The shift exceeds the gap that it corrects, so the strength of the absorption near the edge is uncertain. Where that absorption is strong, the index is uncertain too, even at long wavelengths. In a magnet one shift for all transitions is crude, and those within an ion's own shell, which colour many such crystals, are missing. Its magnetic order, with its orbitals, has less symmetry than the given structure, and so adds to any difference between polarisations. Domains, or warmth, would average that part out.", "The order of its spins splits polarisations that the given structure makes alike, so the spread of the onsets is unsure, and the birefringence may owe something to that order.", "The remaining notes are on the crystal's structure and ground state.", "In its magnetic order, a distortion strains the crystal by up to 0.3% and shifts atoms by up to 0.03 Å, which is averaged out in the structure that is given.", "Calculated moments can open a gap as narrow as this crystal's in one that is really a metal, as r²SCAN's do in TaSe₂, though a real gap may also be wider."]}, "run_times": {"this_property": ["HSE06 single point with band energies (26 atoms, 18 k-points, bands at 5 k-points, spin-polarised): 13 min on 16 vCPUs (AMD EPYC).", "PBEsol+U single point, 4 runs (26 atoms, 8 k-points, spin-polarised): 50 s to 6.8 min each on 4 vCPUs (Intel Xeon), summing to 16 min.", "PBEsol+U search for the lowest filling of the orbitals (26 atoms, 8 k-points, spin-polarised, light settings): 8.0 min on 4 vCPUs (Intel Xeon).", "PBEsol+U single point, 2 runs (26 atoms, 8 k-points, spin-polarised): 23 to 59 s each on 4 vCPUs (Intel Xeon).", "HSE06 single point with band energies (26 atoms, 18 k-points, bands at 5 k-points, spin-polarised): 4.1 min on 16 vCPUs (Intel Xeon).", "r²SCAN single point with independent-particle optics (26 atoms, 96 k-points, 48-point k-mesh for the optics, 248 bands, k·p interpolation between the k-points, spin-polarised): 2.4 min on 16 vCPUs (AMD EPYC).", "r²SCAN single point with independent-particle optics (26 atoms, 96 k-points, 1 k-point for the optics, 71 empty bands, spin-polarised): 2.6 min on 16 vCPUs (AMD EPYC).", "Together these used 7.6 vCPU-hours."]}}